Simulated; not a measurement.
{"material": "amorphous SiO₂/largely crystalline HfO₂ with an oxide layer of 50% Ba and 50% Ca", "family": "dipole layers between amorphous silica and largely crystalline hafnia", "design": {"dopant": "Ca", "codopant": "Ba", "share": 50}, "added_cations_1e14_per_cm2": {"Ba": 3.63, "Ca": 3.63}, "method": "Learned potentials made this structure. NEP89 quenched the two films, and PET-MAD relaxed them, and then, with every mass set to 25 u, melted the middle of the stack at 5000 K, held it at 3200 K for 4.5 ps, cooled it to 1400 K in 9 ps and then to 100 K, and relaxed it. r²SCAN at 500 eV (PAW, Γ point, dipole correction) then relaxed it for up to 12 steps, towards 0.12 eV/Å. Atoms tagged 0 stayed where the potentials put them, and those tagged 2 moved as one body. The undoped stacks' and crystalline oxides' values were calculated beforehand in the DFT code, with the same PAW files. A threshold shift is the vacuum step of a blank, which is the same stack with a layer of HfO₂, less this stack's.", "check_against_measurements": "This method missed its check: for six elements, differences between mean shifts were 0.32 V off, where 0.25 was allowed and predicting no change gives 0.44. That supports a large change's direction, and not its size. The other quantities are unchecked. No measured shift was compared for Ba. No measured shift was compared for Ca.", "limits": "There is no silicon channel, gate metal or fixed charge, and the layer was put at the interface by hand. The potentials have no explicit long-range electrostatics. PET-MAD's energies favour large dipoles more than r²SCAN's do, so it probably exaggerates differences between layers. The slab's free faces can set its gap. The melt's height is fixed by an assumed volume for each oxide, which the added thickness mostly repeats.", "note": "This is one small glass. Its step scatters from glass to glass by 0.6 to 1.2 V, depending on the layer, so only the mean of many is a prediction. A state's shares are as the DFT code divides it among the atoms, and another division would give other shares.", "zero_of_the_shifts": "The blank only adds HfO₂ to HfO₂, which should shift nothing, yet its vacuum step lies 0.26 ± 0.05 V from that of the stack with no layer, for an unknown cause. So the zero of these shifts is unsure by about that much, and those from the blank were mostly more negative than the measured ones.", "threshold_shift_of_all_cells_V": {"mean": -1.093, "standard_error": 0.077, "cells": 128, "mean_from_the_stack_with_no_layer": -0.828}, "r2SCAN": {"vacuum_step_hafnia_less_silica_eV": -1.1, "slab_gap_eV": 3.716, "highest_filled_state_shares": {"O": 0.95, "Si": 0.03, "Hf": 0.0, "Ca": 0.01, "Ba": 0.01}, "lowest_empty_state_shares": {"O": 0.4, "Si": 0.0, "Hf": 0.6, "Ca": 0.0, "Ba": 0.0}, "threshold_shift_V": -0.4, "largest_force_left_eV_per_angstrom": 0.043, "dopants": {"Ba": {"effective_coordination_number": 6.45, "oxygen_bond_angstrom": 2.759, "share_of_its_oxygens_on_Si": 0.61, "share_of_its_oxygens_on_Hf": 0.43}, "Ca": {"effective_coordination_number": 4.78, "oxygen_bond_angstrom": 2.363, "share_of_its_oxygens_on_Si": 0.6, "share_of_its_oxygens_on_Hf": 0.4}}, "Si_O_Si_bridges": 42, "oxygens_on_one_Si": 12, "O_O_bonds": 0}, "structure_from_the_learned_potentials": {"cell_angstrom": [10.5, 10.5, 29.0], "elements": "O Si O O O O Si O O O Si O O O Si O O Si O Si O Si O O O Si O Si Si O Si Si O O O O Si O O O O O Si O O O O O Si Si Si Si O O O O O O O O Si O O Si Si Si O O Si O Si O O Hf O Hf Hf Hf Hf O Hf O Hf Hf O O Hf O Hf O Hf O Hf O O Hf O O O Hf O Hf O O O O O O O O O O Hf O O O O O O O O O O O Hf Hf Hf O Hf O O Hf O O O O Hf O Hf O Hf O O O O Ca O O O Ba Ca Ba Ca Ba Ba Ca O O O O", "tags": "0101000010011010010001010111010000100011110111101101010110111110100100111122112212211212121122221111122122211221212221111222122111121211122221211111111111111111", "positions_angstrom": [[2.121, 7.28, 5.163], [6.682, 9.336, 9.633], [10.264, 1.556, 7.898], [1.004, 5.594, 16.164], [2.691, 8.242, 7.653], [8.355, 8.876, 6.718], [4.831, 10.38, 6.047], [0.05, 10.174, 5.938], [6.658, 3.179, 9.403], [6.27, 8.581, 8.286], [0.687, 0.964, 6.675], [1.269, 6.2, 12.204], [1.59, 2.38, 9.63], [10.127, 7.461, 5.534], [1.019, 7.574, 11.451], [0.096, 8.623, 7.95], [5.405, 4.219, 6.313], [5.995, 4.647, 9.805], [1.073, 3.748, 7.503], [0.381, 2.865, 8.658], [3.674, 9.359, 5.469], [9.416, 3.343, 11.212], [3.021, 3.514, 5.64], [8.343, 9.494, 13.402], [0.8, 4.905, 5.179], [5.23, 7.578, 16.172], [5.71, 7.019, 12.036], [4.624, 0.302, 10.972], [0.868, 6.426, 5.747], [2.997, 2.671, 11.858], [1.425, 3.586, 5.928], [3.498, 0.993, 8.27], [4.831, 1.484, 5.573], [4.603, 10.494, 7.639], [7.253, 0.364, 9.378], [6.742, 6.724, 6.556], [9.913, 8.779, 6.488], [4.023, 2.496, 7.872], [3.522, 0.724, 9.857], [3.738, 4.794, 13.285], [5.745, 1.45, 11.126], [7.15, 5.642, 10.371], [6.857, 8.356, 6.8], [4.9, 4.326, 11.014], [10.216, 8.442, 11.802], [9.828, 3.652, 9.625], [7.607, 8.305, 10.449], [1.055, 6.288, 7.366], [4.27, 3.536, 12.425], [7.132, 7.004, 11.332], [1.317, 7.613, 8.256], [9.169, 8.169, 13.12], [0.813, 2.128, 5.525], [2.346, 8.522, 11.918], [2.126, 0.716, 7.417], [3.933, 0.017, 12.419], [1.476, 0.517, 11.618], [6.137, 9.443, 5.804], [8.381, 2.045, 11.067], [1.371, 7.358, 9.843], [2.351, 10.017, 12.582], [0.325, 2.741, 11.857], [5.176, 2.674, 13.42], [5.452, 5.758, 6.926], [7.046, 1.781, 10.193], [3.242, 7.932, 6.135], [4.287, 6.706, 6.32], [5.31, 9.449, 10.489], [4.372, 2.923, 6.329], [5.309, 5.519, 8.533], [1.662, 2.082, 11.213], [8.891, 4.304, 12.332], [4.287, 4.638, 20.2], [0.88, 5.671, 18.089], [2.595, 3.446, 21.816], [4.345, 4.861, 22.302], [4.258, 6.041, 18.461], [9.589, 3.311, 19.718], [4.345, 10.108, 22.315], [6.099, 5.973, 22.021], [6.06, 8.736, 19.595], [9.594, 3.443, 21.82], [0.845, 4.858, 22.302], [2.785, 8.615, 19.747], [2.355, 7.094, 18.525], [2.595, 0.721, 22.019], [9.348, 8.532, 19.672], [4.344, 8.734, 23.787], [0.858, 0.632, 18.723], [7.841, 3.485, 23.774], [4.185, 0.722, 18.028], [4.104, 6.342, 16.347], [9.596, 2.192, 23.403], [2.594, 8.694, 21.831], [4.341, 3.489, 23.772], [0.846, 10.106, 22.315], [2.35, 1.885, 18.114], [7.646, 7.53, 19.336], [9.642, 4.45, 18.033], [9.372, 3.16, 16.37], [6.644, 6.99, 15.718], [7.847, 4.858, 22.305], [0.844, 6.292, 23.832], [7.822, 9.956, 20.159], [4.346, 1.05, 23.832], [6.092, 3.448, 21.817], [6.092, 8.696, 21.832], [0.843, 4.577, 20.059], [7.936, 4.552, 20.242], [0.846, 1.048, 23.833], [0.848, 3.487, 23.772], [8.104, 1.538, 16.246], [2.595, 7.439, 23.411], [2.737, 4.55, 18.146], [7.85, 6.292, 23.835], [9.595, 0.715, 22.024], [6.097, 0.721, 22.021], [10.136, 7.18, 18.468], [0.856, 1.996, 20.17], [6.135, 10.356, 18.145], [0.866, 9.595, 20.157], [9.596, 5.971, 22.017], [9.593, 8.692, 21.83], [4.345, 6.294, 23.831], [6.144, 3.628, 19.678], [7.844, 10.106, 22.317], [6.095, 2.196, 23.402], [9.607, 9.928, 18.179], [2.647, 3.232, 19.672], [4.574, 2.259, 19.315], [2.526, 9.874, 18.11], [2.596, 2.197, 23.401], [4.303, 9.974, 20.104], [2.594, 5.973, 22.016], [7.646, 2.27, 19.229], [10.08, 7.577, 14.308], [7.985, 0.7, 18.052], [7.845, 1.047, 23.837], [9.597, 7.439, 23.411], [0.845, 8.734, 23.787], [6.097, 7.442, 23.412], [4.442, 7.39, 20.042], [7.84, 8.733, 23.788], [0.305, 2.883, 15.141], [4.596, 8.857, 15.432], [7.912, 6.131, 17.418], [9.889, 1.93, 18.117], [1.832, 10.138, 14.06], [5.348, 7.834, 17.836], [1.892, 8.088, 15.68], [5.222, 0.417, 14.508], [2.908, 3.608, 15.622], [3.636, 6.448, 11.839], [6.654, 5.111, 13.917], [9.904, 0.843, 13.667], [10.322, 5.332, 13.95], [4.424, 1.41, 16.276], [5.976, 4.924, 18.194], [8.492, 4.672, 15.558], [8.253, 6.904, 12.526]]}, "structure_after_r2SCAN": {"cell_angstrom": [10.5, 10.5, 29.0], "elements": "O Si O O O O Si O O O Si O O O Si O O Si O Si O Si O O O Si O Si Si O Si Si O O O O Si O O O O O Si O O O O O Si Si Si Si O O O O O O O O Si O O Si Si Si O O Si O Si O O Hf O Hf Hf Hf Hf O Hf O Hf Hf O O Hf O Hf O Hf O Hf O O Hf O O O Hf O Hf O O O O O O O O O O Hf O O O O O O O O O O O Hf Hf Hf O Hf O O Hf O O O O Hf O Hf O Hf O O O O Ca O O O Ba Ca Ba Ca Ba Ba Ca O O O O", "tags": "0101000010011010010001010111010000100011110111101101010110111110100100111122112212211212121122221111122122211221212221111222122111121211122221211111111111111111", "positions_angstrom": [[2.121, 7.28, 5.163], [6.716, 9.366, 9.607], [10.264, 1.556, 7.898], [1.187, 5.75, 15.911], [2.691, 8.242, 7.653], [8.355, 8.876, 6.718], [4.831, 10.38, 6.047], [0.05, 10.174, 5.938], [6.735, 3.203, 9.337], [6.27, 8.581, 8.286], [0.687, 0.964, 6.675], [1.291, 6.32, 12.182], [1.61, 2.409, 9.609], [10.127, 7.461, 5.534], [1.039, 7.703, 11.453], [0.096, 8.623, 7.95], [5.405, 4.219, 6.313], [6.068, 4.664, 9.752], [1.073, 3.748, 7.503], [0.381, 2.865, 8.658], [3.674, 9.359, 5.469], [9.424, 3.379, 11.183], [3.021, 3.514, 5.64], [8.247, 9.589, 13.28], [0.8, 4.905, 5.179], [5.445, 7.798, 15.902], [5.754, 7.028, 11.91], [4.666, 0.345, 10.94], [0.868, 6.426, 5.747], [3.022, 2.765, 11.82], [1.425, 3.586, 5.928], [3.498, 0.993, 8.27], [4.831, 1.484, 5.573], [4.603, 10.494, 7.639], [7.292, 0.386, 9.324], [6.742, 6.724, 6.556], [9.913, 8.779, 6.488], [4.023, 2.496, 7.872], [3.532, 0.734, 9.852], [3.8, 4.914, 13.136], [5.79, 1.49, 11.061], [7.233, 5.664, 10.285], [6.857, 8.356, 6.8], [4.949, 4.346, 10.909], [10.228, 8.577, 11.77], [9.828, 3.674, 9.595], [7.668, 8.336, 10.387], [1.055, 6.288, 7.366], [4.327, 3.628, 12.321], [7.194, 7.022, 11.248], [1.317, 7.613, 8.256], [9.132, 8.283, 13.06], [0.813, 2.128, 5.525], [2.375, 8.628, 11.939], [2.126, 0.716, 7.417], [3.989, 0.114, 12.399], [1.521, 0.598, 11.591], [6.137, 9.443, 5.804], [8.417, 2.054, 11.038], [1.418, 7.435, 9.851], [2.408, 10.14, 12.574], [0.342, 2.809, 11.828], [5.26, 2.791, 13.302], [5.452, 5.758, 6.926], [7.097, 1.805, 10.136], [3.242, 7.932, 6.135], [4.287, 6.706, 6.32], [5.355, 9.486, 10.48], [4.372, 2.923, 6.329], [5.309, 5.519, 8.533], [1.686, 2.162, 11.196], [8.872, 4.356, 12.268], [4.517, 4.845, 19.895], [1.103, 5.831, 17.831], [2.829, 3.656, 21.51], [4.58, 5.07, 21.996], [4.483, 6.228, 18.163], [9.806, 3.491, 19.433], [4.579, 10.317, 22.009], [6.334, 6.182, 21.716], [6.276, 8.932, 19.299], [9.828, 3.652, 21.514], [1.079, 5.067, 21.996], [3.016, 8.803, 19.445], [2.578, 7.272, 18.236], [2.829, 0.93, 21.713], [9.591, 8.733, 19.373], [4.578, 8.943, 23.481], [1.088, 0.819, 18.425], [8.075, 3.694, 23.468], [4.408, 0.908, 17.752], [4.373, 6.51, 16.047], [9.83, 2.401, 23.098], [2.828, 8.904, 21.526], [4.576, 3.698, 23.467], [1.08, 10.315, 22.009], [2.578, 2.076, 17.818], [7.872, 7.761, 19.019], [9.879, 4.615, 17.758], [9.485, 3.303, 16.145], [6.891, 7.264, 15.493], [8.081, 5.068, 21.999], [1.079, 6.502, 23.527], [8.067, 10.179, 19.847], [4.58, 1.259, 23.526], [6.326, 3.657, 21.512], [6.327, 8.905, 21.526], [1.073, 4.764, 19.772], [8.17, 4.747, 19.939], [1.08, 1.258, 23.528], [1.082, 3.696, 23.466], [8.274, 1.643, 15.964], [2.83, 7.649, 23.105], [2.965, 4.733, 17.857], [8.085, 6.501, 23.529], [9.829, 0.924, 21.718], [6.331, 0.93, 21.715], [10.379, 7.352, 18.225], [1.093, 2.177, 19.873], [6.351, 10.536, 17.863], [1.098, 9.794, 19.858], [9.831, 6.18, 21.711], [9.827, 8.901, 21.524], [4.579, 6.503, 23.525], [6.375, 3.835, 19.376], [8.078, 10.315, 22.011], [6.33, 2.406, 23.096], [9.847, 10.089, 17.867], [2.889, 3.417, 19.379], [4.804, 2.463, 19.023], [2.751, 10.054, 17.81], [2.83, 2.406, 23.095], [4.524, 10.173, 19.806], [2.828, 6.182, 21.711], [7.851, 2.476, 18.903], [10.062, 7.755, 14.258], [8.199, 0.845, 17.802], [8.08, 1.256, 23.531], [9.831, 7.648, 23.105], [1.08, 8.943, 23.481], [6.331, 7.651, 23.107], [4.672, 7.582, 19.759], [8.075, 8.942, 23.482], [0.399, 3.031, 14.922], [4.782, 9.039, 15.134], [8.18, 6.362, 17.132], [10.077, 2.085, 17.854], [1.861, 10.303, 14.037], [5.49, 8.072, 17.56], [2.088, 8.211, 15.502], [5.566, 0.546, 14.297], [2.997, 3.656, 15.386], [3.662, 6.523, 11.655], [6.617, 5.225, 13.896], [9.921, 0.873, 13.607], [10.344, 5.484, 13.824], [4.688, 1.584, 16.016], [6.216, 5.135, 17.897], [8.6, 4.83, 15.377], [8.301, 6.964, 12.456]]}, "run_times": ["melt and quench of 2 cells with the learned potential PET-MAD, 64 runs (160 atoms): 1,966 to 6,242 s each on 4 vCPUs (AMD EPYC, Intel Xeon).", "r²SCAN relaxation, 128 runs (160 atoms): 118 to 1,112 s each on 16 vCPUs (AMD EPYC, Intel Xeon).", "HSE06 single point, 4 runs (160 atoms): 519 to 1,405 s each on 16 vCPUs (AMD EPYC, Intel Xeon)."]}